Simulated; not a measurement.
{"material": "amorphous Hf₀.₆Si₀.₄O₂ on GaAs", "family": "amorphous insulators on silicon, germanium and other cubic channels", "design": {"channel": "GaAs", "host": "Hf", "guest": "Si", "share": 0.4, "nitrogen": 0}, "what": "one periodic stack of amorphous Hf₀.₆Si₀.₄O₂ and GaAs(001), with two interfaces", "formula": "Ga48Hf27As40O102Si18", "method": "A stack is periodic, with two abrupt interfaces on GaAs(001), and has no native oxide, interlayer, hydrogen or fixed charge. Both of the channel's faces end in Ga. The insulator has just enough extra anions to take the electrons of the faces' cut bonds. The insulator was melted and quenched between the faces by the learned potential PET-MAD, with every mass set to 25 u, under restraints that keep the channel whole, its back bonds free of anions, the anions apart and the film unpolarised. Then r²SCAN relaxed it for up to about eight steps at one k-point, with the channel's inner planes held, and lined up the two sides by the potentials at their atoms. The insulator's edges are medians over 6 cells of the glass alone, which PET-MAD quenched and r²SCAN relaxed. They are from PBE0 with 1/ε∞ of exact exchange, in one snapshot of PET-MAD's zero-point and 300 K vibrations. The channel's edges are HSE06's at r²SCAN's lattice, with the valence edge raised as spin–orbit coupling raises r²SCAN's. The code is our DFT code, but for the channel's lattice and spin–orbit shift and the glass's ε∞, which are VASP's.", "check_against_measurements": {"summary": "This method failed its check, against internal photoemission from one group on 12 channels and photoemission from seven groups on silicon. Between channels, a change in the insulator's conduction edge over the channel's valence edge was 0.68 eV off (root mean square), where 0.5 was allowed and predicting no change gives 0.70. A change of insulator was 0.69 eV off for electrons, against 0.64, and 0.87 for holes, against 0.92. Without silica, both were about twice as far off as predicting no change. Against internal photoemission, the conduction edges of insulators other than silica lay 0.5 eV too low on silicon, on average, and 0.5 eV too high on germanium. Barriers for holes were 0.7 eV too high on average, and Al₂O₃'s and HfO₂'s on silicon 0.9 to 2.3 eV too high. Nine of the alloy channels weren't compared, SiGe among them. The channel's gap, which the barrier for electrons subtracts, is unchecked, as are the density, the permittivity and the bonds.", "properties": {}}, "caveats": ["The potential feels no long-range field, and it sets where the ions near the interface end up, and so the interface's dipole. Melting eight pairs again in r²SCAN moved their mean barriers by up to 0.7 eV, and the standard errors leave that out.", "A stack has a gap if r²SCAN gives it over 0.3 eV at its one k-point. The others are averaged in, and the mean is unsound if they are the majority.", "By our own rule, a cell is partly crystallised if its cations' strongest Bragg peak is over half a perfect crystal's. Glassy ones have 0.15 to 0.4 of it, and some lie between.", "The hybrid's gaps of these glasses can miss those of real films by about 2 eV either way. Silica's is 9.9 eV against a measured 8.9 (Afanas'ev and Stesmans, 2000)."], "this_stack": {"electron_barrier_ev": 3.138, "hole_barrier_ev": 3.008, "r2scan_gap_at_one_k_point_ev": 1.917}, "mean_of_all_stacks": {"electron_barrier_ev": 2.735, "hole_barrier_ev": 3.408, "percent_with_a_gap": 100.0}, "partly_crystallised": false, "strongest_bragg_peak_of_the_cations": 0.25, "mean_atom_of_the_channel_faces": {"bonds_to_insulator_anions": 2.0, "bonds_to_insulator_cations": 0.062, "bonds_along_the_face": 0.0, "share_with_under_four_bonds": 0.0}, "largest_force_left_ev_angstrom": 0.422, "quench_ps": 13.8, "structure_from_learned_potential": {"lattice_angstrom": [[11.336, 0.0, 0.0], [0.0, 11.336, 0.0], [0.0, 0.0, 32.512]], "sites_fractional": [["Ga", 0.9751, 0.0088, 0.4259], ["Ga", 0.2723, 0.2906, 0.4425], ["Ga", 0.9874, 0.4984, 0.4339], ["Ga", 0.2454, 0.7686, 0.4331], ["Ga", 0.4811, 0.9718, 0.4366], ["Ga", 0.7631, 0.2787, 0.4373], ["Ga", 0.4827, 0.5029, 0.4367], ["Ga", 0.7979, 0.7935, 0.439], ["As", 0.1285, 0.379, 0.3933], ["As", 0.3781, 0.1352, 0.3993], ["As", 0.1195, 0.8874, 0.3896], ["As", 0.3649, 0.6295, 0.3924], ["As", 0.6232, 0.3876, 0.3949], ["As", 0.8554, 0.1385, 0.3869], ["As", 0.6324, 0.8758, 0.3943], ["As", 0.8739, 0.6356, 0.3937], ["Ga", 0.0025, 0.2518, 0.3487], ["Ga", 0.2559, 0.0093, 0.3501], ["Ga", 0.0021, 0.7524, 0.3482], ["Ga", 0.249, 0.501, 0.3481], ["Ga", 0.5026, 0.2519, 0.3514], ["Ga", 0.7433, 0.9994, 0.3469], ["Ga", 0.5019, 0.7504, 0.3501], ["Ga", 0.7494, 0.5056, 0.3495], ["As", 0.125, 0.125, 0.3051], ["As", 0.375, 0.375, 0.3051], ["As", 0.125, 0.625, 0.3051], ["As", 0.375, 0.875, 0.3051], ["As", 0.625, 0.125, 0.3051], ["As", 0.875, 0.375, 0.3051], ["As", 0.625, 0.625, 0.3051], ["As", 0.875, 0.875, 0.3051], ["Ga", 0.0, 0.0, 0.2615], ["Ga", 0.25, 0.25, 0.2615], ["Ga", 0.0, 0.5, 0.2615], ["Ga", 0.25, 0.75, 0.2615], ["Ga", 0.5, 0.0, 0.2615], ["Ga", 0.75, 0.25, 0.2615], ["Ga", 0.5, 0.5, 0.2615], ["Ga", 0.75, 0.75, 0.2615], ["As", 0.125, 0.375, 0.2179], ["As", 0.375, 0.125, 0.2179], ["As", 0.125, 0.875, 0.2179], ["As", 0.375, 0.625, 0.2179], ["As", 0.625, 0.375, 0.2179], ["As", 0.875, 0.125, 0.2179], ["As", 0.625, 0.875, 0.2179], ["As", 0.875, 0.625, 0.2179], ["Ga", 0.0, 0.25, 0.1743], ["Ga", 0.25, 0.0, 0.1743], ["Ga", 0.0, 0.75, 0.1743], ["Ga", 0.25, 0.5, 0.1743], ["Ga", 0.5, 0.25, 0.1743], ["Ga", 0.75, 0.0, 0.1743], ["Ga", 0.5, 0.75, 0.1743], ["Ga", 0.75, 0.5, 0.1743], ["As", 0.125, 0.125, 0.1308], ["As", 0.375, 0.375, 0.1308], ["As", 0.125, 0.625, 0.1308], ["As", 0.375, 0.875, 0.1308], ["As", 0.625, 0.125, 0.1308], ["As", 0.875, 0.375, 0.1308], ["As", 0.625, 0.625, 0.1308], ["As", 0.875, 0.875, 0.1308], ["Ga", 0.9988, 0.9987, 0.0842], ["Ga", 0.2474, 0.2503, 0.0898], ["Ga", 0.0067, 0.4929, 0.0874], ["Ga", 0.2513, 0.7493, 0.085], ["Ga", 0.5045, 0.9951, 0.0881], ["Ga", 0.7569, 0.2418, 0.0847], ["Ga", 0.502, 0.4986, 0.0874], ["Ga", 0.7525, 0.7487, 0.0896], ["As", 0.1272, 0.3653, 0.0439], ["As", 0.3679, 0.119, 0.0486], ["As", 0.1301, 0.8792, 0.0384], ["As", 0.3763, 0.6172, 0.0429], ["As", 0.6262, 0.3694, 0.043], ["As", 0.8701, 0.1119, 0.0363], ["As", 0.635, 0.8726, 0.0454], ["As", 0.875, 0.6211, 0.0463], ["Ga", 0.0128, 0.2329, 0.9981], ["Ga", 0.2304, 0.042, 0.9971], ["Ga", 0.9795, 0.7592, 0.004], ["Ga", 0.2767, 0.4633, 0.0017], ["Ga", 0.4766, 0.2525, 0.0072], ["Ga", 0.7574, 0.9603, 0.9901], ["Ga", 0.5116, 0.7438, 0.0057], ["Ga", 0.7321, 0.5195, 0.0039], ["O", 0.8349, 0.2668, 0.8116], ["O", 0.2347, 0.7452, 0.6859], ["Hf", 0.0728, 0.0808, 0.727], ["Hf", 0.2085, 0.158, 0.549], ["Hf", 0.409, 0.731, 0.7082], ["O", 0.813, 0.4744, 0.6069], ["O", 0.1668, 0.9981, 0.5155], ["Hf", 0.0072, 0.2773, 0.4964], ["O", 0.0764, 0.4727, 0.7037], ["Hf", 0.8028, 0.6262, 0.6345], ["O", 0.4958, 0.9322, 0.8813], ["O", 0.3427, 0.5664, 0.7177], ["O", 0.36, 0.7981, 0.5585], ["Si", 0.0412, 0.7682, 0.5863], ["O", 0.0926, 0.1255, 0.8487], ["O", 0.1686, 0.3329, 0.8249], ["O", 0.7168, 0.4845, 0.7567], ["O", 0.1308, 0.1513, 0.9702], ["Hf", 0.4262, 0.8875, 0.8249], ["O", 0.5212, 0.7986, 0.6658], ["Hf", 0.633, 0.5814, 0.9219], ["O", 0.4525, 0.8528, 0.9707], ["Hf", 0.7285, 0.3154, 0.766], ["O", 0.7506, 0.3035, 0.5571], ["Hf", 0.6845, 0.8893, 0.8767], ["Si", 0.4763, 0.3716, 0.8106], ["O", 0.7073, 0.7193, 0.763], ["O", 0.0457, 0.9897, 0.9183], ["O", 0.9337, 0.7214, 0.6144], ["O", 0.4953, 0.3751, 0.7134], ["O", 0.4868, 0.1276, 0.7214], ["O", 0.5558, 0.6007, 0.719], ["O", 0.6332, 0.1644, 0.786], ["O", 0.9193, 0.3188, 0.9646], ["O", 0.4532, 0.4877, 0.7831], ["O", 0.8391, 0.8118, 0.8814], ["O", 0.0109, 0.8926, 0.5671], ["Hf", 0.6392, 0.4624, 0.5774], ["O", 0.9917, 0.3835, 0.5421], ["Hf", 0.7001, 0.2114, 0.8545], ["O", 0.5071, 0.9645, 0.493], ["O", 0.6263, 0.923, 0.7333], ["O", 0.378, 0.9741, 0.6358], ["Hf", 0.1777, 0.091, 0.9056], ["O", 0.0099, 0.6942, 0.9525], ["O", 0.3794, 0.3551, 0.9773], ["Hf", 0.3835, 0.4353, 0.5306], ["O", 0.3971, 0.2076, 0.638], ["O", 0.5511, 0.3461, 0.533], ["Si", 0.1831, 0.8377, 0.8535], ["O", 0.0605, 0.569, 0.4765], ["O", 0.8322, 0.2298, 0.6379], ["O", 0.5997, 0.1185, 0.5505], ["O", 0.3835, 0.3963, 0.4655], ["Hf", 0.477, 0.0738, 0.5976], ["O", 0.4253, 0.2581, 0.7865], ["O", 0.9144, 0.1197, 0.7038], ["O", 0.218, 0.1142, 0.6859], ["O", 0.7825, 0.6211, 0.6941], ["O", 0.1807, 0.2564, 0.4892], ["Si", 0.6384, 0.6558, 0.5066], ["O", 0.2533, 0.9562, 0.8702], ["O", 0.366, 0.6612, 0.6321], ["O", 0.3079, 0.0342, 0.9455], ["O", 0.3484, 0.8831, 0.4508], ["O", 0.7442, 0.049, 0.8633], ["Hf", 0.5171, 0.9718, 0.6872], ["O", 0.5894, 0.0905, 0.6479], ["O", 0.1844, 0.1547, 0.6095], ["Hf", 0.0171, 0.2655, 0.8059], ["O", 0.4784, 0.5439, 0.5678], ["O", 0.5377, 0.5993, 0.4771], ["Si", 0.4961, 0.141, 0.7712], ["Si", 0.2518, 0.3719, 0.861], ["O", 0.7786, 0.4951, 0.9468], ["Hf", 0.4861, 0.9921, 0.9386], ["Hf", 0.4449, 0.2993, 0.9161], ["Si", 0.6498, 0.2396, 0.529], ["O", 0.8818, 0.8655, 0.9734], ["O", 0.715, 0.7645, 0.4854], ["O", 0.179, 0.0249, 0.7758], ["Hf", 0.6383, 0.9259, 0.5317], ["O", 0.5832, 0.7492, 0.5399], ["O", 0.3099, 0.3008, 0.5562], ["Si", 0.1452, 0.6298, 0.5103], ["O", 0.8806, 0.3449, 0.7138], ["Hf", 0.2305, 0.9256, 0.6693], ["Si", 0.8691, 0.3904, 0.9262], ["Si", 0.6142, 0.8257, 0.7687], ["Si", 0.2293, 0.6771, 0.6415], ["O", 0.8993, 0.365, 0.4548], ["Hf", 0.3195, 0.9047, 0.5147], ["O", 0.6169, 0.3622, 0.8196], ["O", 0.7994, 0.9836, 0.531], ["O", 0.562, 0.9155, 0.5877], ["O", 0.2173, 0.4985, 0.8779], ["O", 0.0097, 0.1572, 0.5462], ["Si", 0.1249, 0.4348, 0.6582], ["O", 0.1602, 0.7859, 0.617], ["O", 0.5272, 0.4515, 0.9157], ["O", 0.0648, 0.8923, 0.8308], ["O", 0.2037, 0.7501, 0.4886], ["O", 0.4739, 0.7813, 0.7687], ["O", 0.2497, 0.5429, 0.5234], ["Si", 0.0822, 0.0244, 0.8117], ["O", 0.5081, 0.1709, 0.9586], ["O", 0.6166, 0.7181, 0.8894], ["Hf", 0.5495, 0.2608, 0.6711], ["O", 0.5933, 0.3653, 0.6272], ["O", 0.618, 0.6318, 0.9804], ["Si", 0.6974, 0.6056, 0.733], ["O", 0.9135, 0.8924, 0.4605], ["O", 0.7127, 0.5555, 0.5288], ["O", 0.4347, 0.0313, 0.7948], ["O", 0.0778, 0.9351, 0.6957], ["O", 0.9758, 0.4275, 0.7803], ["O", 0.2662, 0.2653, 0.8972], ["O", 0.6463, 0.6394, 0.6109], ["O", 0.2852, 0.7788, 0.8264], ["O", 0.7034, 0.2366, 0.7071], ["Si", 0.2556, 0.2061, 0.6488], ["O", 0.359, 0.9098, 0.7119], ["O", 0.6963, 0.2139, 0.4829], ["Hf", 0.9698, 0.8375, 0.9168], ["O", 0.6675, 0.9603, 0.9416], ["O", 0.3551, 0.0551, 0.5512], ["Hf", 0.9691, 0.9935, 0.5197], ["O", 0.616, 0.8687, 0.8169], ["O", 0.3961, 0.3815, 0.8524], ["O", 0.231, 0.3409, 0.6632], ["O", 0.1939, 0.5346, 0.9624], ["O", 0.984, 0.1121, 0.4699], ["Hf", 0.4908, 0.7359, 0.5961], ["Hf", 0.9044, 0.3272, 0.5917], ["O", 0.9722, 0.4664, 0.904], ["O", 0.1585, 0.5576, 0.6362], ["O", 0.9755, 0.0885, 0.7859], ["O", 0.0784, 0.2648, 0.7452], ["Hf", 0.1056, 0.5756, 0.9155], ["O", 0.5406, 0.1999, 0.8804], ["O", 0.1208, 0.7505, 0.8877], ["Si", 0.0062, 0.3885, 0.7344], ["Si", 0.8374, 0.2249, 0.6864], ["Si", 0.4561, 0.4969, 0.7333], ["O", 0.074, 0.6739, 0.5508], ["O", 0.7889, 0.3127, 0.8955], ["O", 0.0251, 0.3733, 0.6321]]}, "structure_after_r2scan": {"lattice_angstrom": [[11.336, 0.0, 0.0], [0.0, 11.336, 0.0], [0.0, 0.0, 32.512]], "sites_fractional": [["Ga", 0.9506, 0.989, 0.4317], ["Ga", 0.2698, 0.2773, 0.4402], ["Ga", 0.9916, 0.4952, 0.4342], ["Ga", 0.246, 0.7694, 0.4319], ["Ga", 0.4855, 0.9711, 0.4345], ["Ga", 0.7639, 0.2728, 0.4371], ["Ga", 0.4808, 0.4906, 0.4346], ["Ga", 0.7812, 0.7618, 0.4297], ["As", 0.1304, 0.3753, 0.3929], ["As", 0.3784, 0.1294, 0.3974], ["As", 0.1114, 0.8871, 0.3923], ["As", 0.3663, 0.6276, 0.393], ["As", 0.6252, 0.3821, 0.394], ["As", 0.858, 0.1323, 0.3886], ["As", 0.6274, 0.8707, 0.3915], ["As", 0.886, 0.6237, 0.3875], ["Ga", 0.0015, 0.2498, 0.3492], ["Ga", 0.2511, 0.0049, 0.3508], ["Ga", 0.0059, 0.7537, 0.3469], ["Ga", 0.2488, 0.5003, 0.3482], ["Ga", 0.5017, 0.2498, 0.3506], ["Ga", 0.7434, 0.9985, 0.3469], ["Ga", 0.4987, 0.7482, 0.3489], ["Ga", 0.7507, 0.5021, 0.3485], ["As", 0.125, 0.125, 0.3051], ["As", 0.375, 0.375, 0.3051], ["As", 0.125, 0.625, 0.3051], ["As", 0.375, 0.875, 0.3051], ["As", 0.625, 0.125, 0.3051], ["As", 0.875, 0.375, 0.3051], ["As", 0.625, 0.625, 0.3051], ["As", 0.875, 0.875, 0.3051], ["Ga", 0.0, 0.0, 0.2615], ["Ga", 0.25, 0.25, 0.2615], ["Ga", 0.0, 0.5, 0.2615], ["Ga", 0.25, 0.75, 0.2615], ["Ga", 0.5, 0.0, 0.2615], ["Ga", 0.75, 0.25, 0.2615], ["Ga", 0.5, 0.5, 0.2615], ["Ga", 0.75, 0.75, 0.2615], ["As", 0.125, 0.375, 0.2179], ["As", 0.375, 0.125, 0.2179], ["As", 0.125, 0.875, 0.2179], ["As", 0.375, 0.625, 0.2179], ["As", 0.625, 0.375, 0.2179], ["As", 0.875, 0.125, 0.2179], ["As", 0.625, 0.875, 0.2179], ["As", 0.875, 0.625, 0.2179], ["Ga", 0.0, 0.25, 0.1743], ["Ga", 0.25, 0.0, 0.1743], ["Ga", 0.0, 0.75, 0.1743], ["Ga", 0.25, 0.5, 0.1743], ["Ga", 0.5, 0.25, 0.1743], ["Ga", 0.75, 0.0, 0.1743], ["Ga", 0.5, 0.75, 0.1743], ["Ga", 0.75, 0.5, 0.1743], ["As", 0.125, 0.125, 0.1308], ["As", 0.375, 0.375, 0.1308], ["As", 0.125, 0.625, 0.1308], ["As", 0.375, 0.875, 0.1308], ["As", 0.625, 0.125, 0.1308], ["As", 0.875, 0.375, 0.1308], ["As", 0.625, 0.625, 0.1308], ["As", 0.875, 0.875, 0.1308], ["Ga", 0.9995, 0.9992, 0.0848], ["Ga", 0.2472, 0.2507, 0.0896], ["Ga", 0.0069, 0.4933, 0.0876], ["Ga", 0.2516, 0.7497, 0.0855], ["Ga", 0.5047, 0.9952, 0.0883], ["Ga", 0.7566, 0.2432, 0.0852], ["Ga", 0.503, 0.4984, 0.0877], ["Ga", 0.7528, 0.7483, 0.0897], ["As", 0.1278, 0.3678, 0.0436], ["As", 0.3705, 0.1205, 0.0486], ["As", 0.1325, 0.8815, 0.0393], ["As", 0.3775, 0.6183, 0.0439], ["As", 0.6278, 0.371, 0.0428], ["As", 0.8714, 0.1149, 0.0375], ["As", 0.6361, 0.874, 0.0459], ["As", 0.8755, 0.6211, 0.0466], ["Ga", 0.0126, 0.2358, 0.9985], ["Ga", 0.2316, 0.0451, 0.998], ["Ga", 0.9816, 0.7614, 0.0061], ["Ga", 0.2802, 0.4653, 0.0023], ["Ga", 0.4788, 0.2546, 0.0069], ["Ga", 0.7615, 0.9648, 0.9922], ["Ga", 0.5126, 0.7443, 0.0067], ["Ga", 0.7331, 0.5211, 0.0039], ["O", 0.8399, 0.2704, 0.807], ["O", 0.2659, 0.7207, 0.6875], ["Hf", 0.0951, 0.0724, 0.7285], ["Hf", 0.2254, 0.1565, 0.5489], ["Hf", 0.4352, 0.7151, 0.715], ["O", 0.825, 0.4603, 0.6089], ["O", 0.172, 0.994, 0.5185], ["Hf", 0.006, 0.2615, 0.494], ["O", 0.0913, 0.4635, 0.6975], ["Hf", 0.8158, 0.6149, 0.6346], ["O", 0.5047, 0.94, 0.8833], ["O", 0.3873, 0.5371, 0.7058], ["O", 0.3807, 0.7829, 0.5486], ["Si", 0.0632, 0.7523, 0.5899], ["O", 0.0978, 0.1308, 0.85], ["O", 0.1645, 0.3414, 0.828], ["O", 0.758, 0.4842, 0.7596], ["O", 0.1336, 0.1557, 0.9719], ["Hf", 0.4432, 0.8811, 0.8281], ["O", 0.5542, 0.7855, 0.6812], ["Hf", 0.6366, 0.5864, 0.9224], ["O", 0.4539, 0.853, 0.9715], ["Hf", 0.7283, 0.3138, 0.7616], ["O", 0.7586, 0.2876, 0.5604], ["Hf", 0.695, 0.8992, 0.8809], ["Si", 0.4746, 0.3644, 0.8098], ["O", 0.7335, 0.7223, 0.765], ["O", 0.0468, 0.9977, 0.92], ["O", 0.9577, 0.6963, 0.6168], ["O", 0.5589, 0.3583, 0.7227], ["O", 0.4946, 0.121, 0.7225], ["O", 0.5825, 0.59, 0.7284], ["O", 0.6392, 0.1619, 0.7865], ["O", 0.9164, 0.314, 0.9635], ["O", 0.4429, 0.4747, 0.7803], ["O", 0.8475, 0.8193, 0.8845], ["O", 0.031, 0.8826, 0.576], ["Hf", 0.6524, 0.4454, 0.5791], ["O", 0.9868, 0.377, 0.5362], ["Hf", 0.7075, 0.2191, 0.8526], ["O", 0.5183, 0.9605, 0.4904], ["O", 0.6431, 0.9297, 0.7405], ["O", 0.3974, 0.9509, 0.6391], ["Hf", 0.1801, 0.0973, 0.9074], ["O", 0.0151, 0.6981, 0.9549], ["O", 0.3833, 0.359, 0.9776], ["Hf", 0.3986, 0.4334, 0.5246], ["O", 0.4156, 0.1892, 0.6384], ["O", 0.559, 0.3299, 0.5357], ["Si", 0.1918, 0.8429, 0.8558], ["O", 0.0635, 0.5753, 0.4753], ["O", 0.8587, 0.2154, 0.6359], ["O", 0.6127, 0.1028, 0.5517], ["O", 0.3845, 0.3774, 0.4617], ["Hf", 0.4898, 0.0467, 0.5996], ["O", 0.4254, 0.246, 0.788], ["O", 0.9418, 0.1055, 0.7009], ["O", 0.2369, 0.0946, 0.6855], ["O", 0.7958, 0.6179, 0.6942], ["O", 0.1783, 0.2386, 0.4866], ["Si", 0.6465, 0.6155, 0.4997], ["O", 0.2572, 0.9616, 0.8736], ["O", 0.3993, 0.6756, 0.6277], ["O", 0.3104, 0.0374, 0.9471], ["O", 0.3488, 0.888, 0.4487], ["O", 0.7506, 0.0585, 0.865], ["Hf", 0.534, 0.9583, 0.6927], ["O", 0.6047, 0.0715, 0.6493], ["O", 0.2036, 0.145, 0.6092], ["Hf", 0.0225, 0.2689, 0.8035], ["O", 0.4922, 0.5339, 0.5665], ["O", 0.5195, 0.5512, 0.4857], ["Si", 0.5033, 0.1334, 0.7728], ["Si", 0.2533, 0.377, 0.8628], ["O", 0.7815, 0.4971, 0.9472], ["Hf", 0.4875, 0.9939, 0.9407], ["Hf", 0.4499, 0.3052, 0.916], ["Si", 0.6593, 0.2269, 0.5309], ["O", 0.8866, 0.8708, 0.976], ["O", 0.7089, 0.644, 0.457], ["O", 0.1973, 0.0323, 0.7794], ["Hf", 0.6507, 0.9232, 0.5298], ["O", 0.6198, 0.7394, 0.5253], ["O", 0.3182, 0.3004, 0.5509], ["Si", 0.1555, 0.628, 0.5083], ["O", 0.8991, 0.3334, 0.7097], ["Hf", 0.2496, 0.9026, 0.6739], ["Si", 0.8734, 0.3946, 0.9262], ["Si", 0.6368, 0.8246, 0.7733], ["Si", 0.2659, 0.6627, 0.6416], ["O", 0.9063, 0.354, 0.4521], ["Hf", 0.3274, 0.9033, 0.5118], ["O", 0.6167, 0.3636, 0.8156], ["O", 0.8153, 0.9607, 0.5365], ["O", 0.575, 0.892, 0.5843], ["O", 0.2271, 0.5044, 0.8807], ["O", 0.019, 0.1605, 0.5529], ["Si", 0.152, 0.4216, 0.6544], ["O", 0.1823, 0.7672, 0.6202], ["O", 0.5286, 0.4587, 0.9152], ["O", 0.0768, 0.8958, 0.831], ["O", 0.2094, 0.7516, 0.4876], ["O", 0.4981, 0.7721, 0.7739], ["O", 0.2619, 0.5386, 0.5179], ["Si", 0.0948, 0.0294, 0.8135], ["O", 0.5114, 0.1744, 0.958], ["O", 0.6207, 0.727, 0.8921], ["Hf", 0.569, 0.2401, 0.6723], ["O", 0.6031, 0.3553, 0.6311], ["O", 0.6186, 0.632, 0.9813], ["Si", 0.7261, 0.6041, 0.737], ["O", 0.8672, 0.871, 0.4564], ["O", 0.718, 0.5276, 0.5287], ["O", 0.4478, 0.0205, 0.7959], ["O", 0.1048, 0.9149, 0.7041], ["O", 0.9969, 0.4276, 0.7751], ["O", 0.269, 0.2707, 0.8987], ["O", 0.6647, 0.6328, 0.6073], ["O", 0.2966, 0.781, 0.8304], ["O", 0.7268, 0.2129, 0.705], ["Si", 0.2743, 0.1882, 0.6493], ["O", 0.3761, 0.8935, 0.7166], ["O", 0.7092, 0.2047, 0.4849], ["Hf", 0.9773, 0.8432, 0.92], ["O", 0.671, 0.9649, 0.9439], ["O", 0.3687, 0.0476, 0.5519], ["Hf", 0.985, 0.9965, 0.533], ["O", 0.6345, 0.8672, 0.8213], ["O", 0.3966, 0.3812, 0.8517], ["O", 0.2473, 0.3203, 0.6653], ["O", 0.1993, 0.5436, 0.9643], ["O", 0.973, 0.0868, 0.4776], ["Hf", 0.5086, 0.71, 0.5824], ["Hf", 0.9234, 0.3173, 0.5896], ["O", 0.9806, 0.4712, 0.9068], ["O", 0.212, 0.5359, 0.6338], ["O", 0.9896, 0.0881, 0.7853], ["O", 0.0952, 0.2592, 0.7432], ["Hf", 0.1123, 0.5827, 0.9173], ["O", 0.5504, 0.2135, 0.8797], ["O", 0.1273, 0.7572, 0.89], ["Si", 0.024, 0.3813, 0.73], ["Si", 0.8609, 0.209, 0.6845], ["Si", 0.4876, 0.4787, 0.7329], ["O", 0.0945, 0.6681, 0.5515], ["O", 0.7967, 0.3241, 0.8924], ["O", 0.0572, 0.3695, 0.6236]]}, "definitions": "The barrier for holes is the channel's valence edge less the insulator's, and that for electrons is the insulator's conduction edge less the channel's. By our own rule, the glass's valence edge passes over one filled level for every 20 anions, which in oxides usually puts it 0.2 to 0.7 eV under the highest, and with nitrogen can put it further. Its conduction edge passes over up to as many empty levels that are spread over fewer than ten atoms.", "run_times": ["r²SCAN and HSE06 on the channel's crystal in our DFT code (8 atoms): 46 s on 16 vCPUs (Intel Xeon).", "melt, quench and vibrations of the glass with PET-MAD, 6 runs (105 atoms): 1,187 to 1,259 s each on 4 vCPUs (Intel Xeon).", "r²SCAN relaxation of the glass in our DFT code, 6 runs (105 atoms): 178 to 429 s each on 16 vCPUs (AMD EPYC, Intel Xeon).", "levels of the glass in our DFT code, once with HSE06 and twice with dielectric-dependent PBE0, 6 runs (105 atoms): 356 to 573 s each on 16 vCPUs (AMD EPYC, Intel Xeon).", "melt and quench of the insulator on the channel with PET-MAD, 10 runs (235 atoms): 519 to 1,441 s each on 16 vCPUs (AMD EPYC, Intel Xeon).", "r²SCAN relaxation of the stack in our DFT code, 10 runs (235 atoms): 245 to 468 s each on 16 vCPUs (AMD EPYC, Intel Xeon)."]}